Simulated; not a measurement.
{"title": "On ZnF₂(110), GeCl₄ hands one Cl to one Zn atom, and leaves with one of the surface's halogen atoms", "sort": "barrier of a ligand exchange", "process": "A model of a step in thermal atomic layer etching. Materials and reagents are varied systematically, so this pair needn't be a known or workable etch.", "equation": "F* + GeCl₄ → Cl* + GeFCl₃", "notation": "A star marks what is bound to the surface. Each gas is the one written molecule, though some would condense or form dimers, as those of Al and Ga do strongly.", "surface": "ZnF₂(110). The reacting atom is one of the top Zn atoms, chosen for its low coordination. It starts with 5 F as neighbours, of which no F is terminal. Only paths that hand the ligand to that atom were searched.", "series": [{"series": "On fluorides and fluorinated surfaces, GeCl₄ hands one Cl to a metal atom, and leaves with one of the surface's halogen atoms", "what_changes": "the surface", "here": "ZnF₂(110)"}, {"series": "On the (110) face of a rutile difluoride, GeCl₄ hands one Cl to a metal atom, and leaves with one of the surface's halogen atoms", "what_changes": "the compound", "here": "ZnF₂"}, {"series": "On ZnF₂(110), a reagent hands one Cl to one Zn atom, and leaves with one of the surface's halogen atoms", "what_changes": "the reagent", "here": "GeCl₄"}, {"series": "On ZnF₂(110), MCl₄ hands one Cl to one Zn atom, and leaves with one of the surface's halogen atoms", "what_changes": "the central atom M", "here": "Ge"}], "method": {"slab": "The slab was cut from the crystal, at r²SCAN+rVV10's lattice, as a stoichiometric and nonpolar one whose ending the learned potential PET-MAD chose. Both its sides were relaxed in r²SCAN+rVV10 before its lowest atoms were held. For this record DFT relaxed all but the 40 held atoms of the slab's 144 (Zn₄₈F₉₆), in a periodic cell of 13.24 by 14.13 Å at 62° (1.65 nm²) that is 27.5 Å high.", "dft": "Plane-wave PAW DFT, with a cutoff of 570 eV (around which the plane waves fade out), the Γ point alone, Gaussian smearing of 0.02 eV and a dipole correction. Each gas is one molecule in a box, at the same cutoff. Structures were converged on r²SCAN+rVV10's own forces, to 0.03 eV/Å unless a doubt says otherwise, by our optimiser, in which a learned potential only chooses the next point. Each energy is then a single point with a search for lower electronic states, magnetic ones included. The values in HSE06-D3(BJ), rev-vdW-DF2, RPBE and ωB97M-V are such single points on r²SCAN+rVV10's structures, and not those methods' own minima or saddles. RPBE has no dispersion term, so can put a state that dispersion binds, as it does a large adsorbed molecule, far too high. The values on a finer k-mesh are single points on the same structures.", "search": "Paths were searched with the potential PET-MAD (PET-MAD-S 1.6, learned from r²SCAN without spin), with D3(BJ) added. From 64 choices of reacting atoms it relaxed 206 poses with the bonds half made, tried to climb from 34 of them to saddles, and drove the bonds from 20 other starts, and found 33 paths, repeats included. The choices were of these sorts: Ge goes to a bridging F that isn't bonded to that Zn atom; Ge goes to a bridging F of the same Zn atom. 3 of the lowest paths were then tried in DFT. The record gives one that runs downhill from the gas if there is one, and otherwise the lowest, preferring those without side reactions. Each saddle has a negative curvature in DFT, and was followed down on both sides. A lower path, or another reaction altogether, may exist. Any barrier between the gas and the path's start wasn't searched for in DFT. Where a path's products lie above its saddle, it was ranked mostly by their energy in the potential. The potential also searched for deeper bound states, from about 30 starts in which the ligand had already passed.", "zero_point_terms": "They are harmonic, from the vibrations of 14 atoms at and around the reacting bonds, with all the others held.", "warnings": "The optimiser's points go through the program's interface for dynamics, which can warn of a trajectory's energy whenever the search jumps to an unrelated structure. A real change of electronic state at a given structure shows against its single point, and is then listed as a doubt."}, "known_errors": ["This sort missed our check against the temperatures at which chlorosilanes begin to exchange Cl for F on fluoride powders, which tests only an order. Over 14 cases, the path's highest point over the free reagent in r²SCAN+rVV10 put 16 of 22 like pairs (73%) in the measured order, where the mark was 75% and chance gives 50%. No other reagent or sort of surface was tested. Si(CH₃)₄, which doesn't react, lay above SiCl₄ on 5 of the 5 fluorides that have both values, where the mark was 5 of 6. No single step's measured barrier was found.", "A search with twice the effort and another seed led DFT to a highest saddle or a product over 0.1 eV lower in 8 of 28 repeated cases (by up to 1.19 eV), and to another sort of outcome in 3. On bare oxides alone, it found a lower one in 4 of 7. A finer k-mesh changed 14 cases' energies by 0.003 eV on average (0.4% of their mean size), and by at most 0.01.", "Molecules and crystals passed our check of the changes between like cases, against measured or tabulated enthalpies, which include the vibrations that these energies lack. r²SCAN+rVV10's mean errors, with their shares of the enthalpies' mean size, were 0.17 eV (5%) for 19 sublimations of halides, 0.10 eV (9%) for 13 gaseous dimers and adducts, 0.31 eV (33%) for 9 gas reactions that each exchange two to four F for Cl (half of it from InF₃ alone) and 0.33 eV (35%) for 4 reactions that form gaseous acetylacetonates. In the first two groups its values mostly lie above the enthalpies. On r²SCAN+rVV10's structures the four shares were 4, 8, 50 and 52% in HSE06-D3(BJ); 11, 10, 39 and 46% in rev-vdW-DF2; 43, 42, 41 and 53% in RPBE; 4, 5, 35 and 24% in ωB97M-V.", "Energies are electronic ones, extrapolated to no smearing, with no zero-point, thermal or entropy terms and no spin–orbit coupling. They hold for this slab and coverage, and the slab's size wasn't varied for this case."], "doubts": ["Some of these results are doubtful; see the notes after them."], "reacting_bonds": {"site_and_mechanism": "Ge goes to a bridging F that isn't bonded to that Zn atom", "bonds_to_form": ["Cl149–Zn43", "Ge145–F134"], "bonds_to_break": ["Ge145–Cl149"]}, "outcome": "Two saddles were found on the path. This path's largest rise is from the adsorbed complex to the products apart. Off this path, a larger rise is the leaving molecule's desorption (with any later settling of the surface), after the exchange, from the most strongly bound state that a separate search found.", "values": [{"quantity": "barrier", "definition": "The energy of saddle 1 less that of the adsorbed complex. It's the path's largest rise from a minimum to a later saddle. The path itself starts 0.15 eV above the latter, and no barrier between those two was calculated. Each method takes its own largest such value, among the sound states that it calculated, so in RPBE it's from the adsorbed complex to saddle 2.", "eV": {"r²SCAN+rVV10": 0.55, "HSE06-D3(BJ)": 0.54, "rev-vdW-DF2": 0.53, "RPBE": 0.57, "ωB97M-V": 0.56, "r²SCAN+rVV10 on a finer k-mesh": 0.55}, "agreement": "The slab's 4 methods with dispersion span 0.03 eV, or 5% of r²SCAN+rVV10's value.", "zero_point_term_to_add_eV": {"r²SCAN+rVV10": -0.01}}, {"quantity": "saddle's energy from the gas", "definition": "The energy of saddle 1 less that of the reactants apart. It's negative where the saddle lies below the gas's level. Each method takes its own largest such value, among the sound states that it calculated, so in RPBE it's from the reactants apart to saddle 2.", "eV": {"r²SCAN+rVV10": -0.33, "HSE06-D3(BJ)": -0.25, "rev-vdW-DF2": -0.11, "RPBE": 0.92, "ωB97M-V": -0.24, "r²SCAN+rVV10 on a finer k-mesh": -0.33}, "agreement": "The slab's 4 methods with dispersion agree on the sign, and span 0.22 eV, or 67% of r²SCAN+rVV10's value. RPBE, without dispersion, has the opposite sign to r²SCAN+rVV10.", "zero_point_term_to_add_eV": {"r²SCAN+rVV10": 0.01}}, {"quantity": "reverse barrier", "definition": "The energy of saddle 1 less that of the path's end. It's the largest such rise on the way back from the path's end. Each method takes its own largest such value, among the sound states that it calculated, so in RPBE it's from the path's end to saddle 2.", "eV": {"r²SCAN+rVV10": 0.3, "HSE06-D3(BJ)": 0.27, "rev-vdW-DF2": 0.21, "RPBE": 0.16, "ωB97M-V": 0.33, "r²SCAN+rVV10 on a finer k-mesh": 0.3}, "agreement": "The slab's 4 methods with dispersion span 0.12 eV, or 40% of r²SCAN+rVV10's value.", "zero_point_term_to_add_eV": {"r²SCAN+rVV10": -0.01}}, {"quantity": "largest rise", "definition": "Each method's own largest rise from one state to a later one, between the reactants and the products, among the path's states that it calculated. In r²SCAN+rVV10 it's from the adsorbed complex to the products apart.", "eV": {"r²SCAN+rVV10": 0.85, "HSE06-D3(BJ)": 0.77, "rev-vdW-DF2": 0.67, "RPBE": 0.92, "ωB97M-V": 0.78, "r²SCAN+rVV10 on a finer k-mesh": 0.85}, "agreement": "The slab's 4 methods with dispersion span 0.18 eV, or 21% of r²SCAN+rVV10's value.", "zero_point_term_to_add_eV": {"r²SCAN+rVV10": -0.02}}, {"quantity": "adsorption energy", "definition": "The energy of the adsorbed complex less that of the reactants apart. It's negative where the gas binds, before it reacts. Only places near the reacting sites were searched.", "eV": {"r²SCAN+rVV10": -0.88, "HSE06-D3(BJ)": -0.79, "rev-vdW-DF2": -0.64, "RPBE": 0.36, "ωB97M-V": -0.79, "r²SCAN+rVV10 on a finer k-mesh": -0.88}, "agreement": "The slab's 4 methods with dispersion agree on the sign, and span 0.24 eV, or 27% of r²SCAN+rVV10's value. RPBE, without dispersion, has the opposite sign to r²SCAN+rVV10.", "zero_point_term_to_add_eV": {"r²SCAN+rVV10": 0.02}}, {"quantity": "reaction energy", "definition": "The energy of the products apart less that of the reactants apart. It's negative where the step releases energy. The surface after was relaxed from this path's end, and may not be in its lowest form.", "eV": {"r²SCAN+rVV10": -0.03, "HSE06-D3(BJ)": -0.02, "rev-vdW-DF2": 0.02, "RPBE": 0.14, "ωB97M-V": -0.01, "r²SCAN+rVV10 on a finer k-mesh": -0.03}, "agreement": "The slab's 4 methods with dispersion lie on both sides of zero, and span 0.05 eV.", "zero_point_term_to_add_eV": {"r²SCAN+rVV10": 0.0}}, {"quantity": "reaction energy before anything leaves", "definition": "The energy of the path's end less that of the reactants apart.", "eV": {"r²SCAN+rVV10": -0.63, "HSE06-D3(BJ)": -0.52, "rev-vdW-DF2": -0.32, "RPBE": 0.76, "ωB97M-V": -0.56, "r²SCAN+rVV10 on a finer k-mesh": -0.63}, "agreement": "The slab's 4 methods with dispersion agree on the sign, and span 0.31 eV, or 49% of r²SCAN+rVV10's value. RPBE, without dispersion, has the opposite sign to r²SCAN+rVV10.", "zero_point_term_to_add_eV": {"r²SCAN+rVV10": 0.02}}, {"quantity": "desorption energy of what leaves", "definition": "The energy of the products apart less that of the path's end. It includes the surface's relaxation afterwards, and no barrier to it was searched for.", "eV": {"r²SCAN+rVV10": 0.59, "HSE06-D3(BJ)": 0.5, "rev-vdW-DF2": 0.34, "RPBE": -0.62, "ωB97M-V": 0.55, "r²SCAN+rVV10 on a finer k-mesh": 0.59}, "agreement": "The slab's 4 methods with dispersion agree on the sign, and span 0.25 eV, or 42% of r²SCAN+rVV10's value. RPBE, without dispersion, has the opposite sign to r²SCAN+rVV10.", "zero_point_term_to_add_eV": {"r²SCAN+rVV10": -0.02}}, {"quantity": "reaction energy once the surface has settled", "definition": "The same equation's energy, with the surface after in the lowest form that a separate search found for the ligand on that atom. It was relaxed by DFT, at a cutoff of 570 eV throughout, and no path to it was calculated. This record's doubts don't cover that form.", "eV": {"r²SCAN+rVV10": -0.18, "rev-vdW-DF2": -0.17, "RPBE": 0.01, "HSE06-D3(BJ)": -0.13, "ωB97M-V": -0.19}, "agreement": "The slab's 4 methods with dispersion agree on the sign, and span 0.06 eV, or 33% of r²SCAN+rVV10's value."}, {"quantity": "energy of the deepest bound state that a separate search found", "definition": "From the reactants apart. The potential proposed it, and DFT relaxed it. The way into it wasn't calculated. In it the exchange is done, and the molecule that is to leave is still adsorbed. It has the bonds Zn36–Cl149 2.32, Zn38–Cl149 2.32, Zn43–F134 2.15, Zn44–Cl147 2.65, F134–Ge145 1.74, Ge145–Cl146 2.09, Ge145–Cl147 2.13 and Ge145–Cl148 2.08 Å.", "eV": {"r²SCAN+rVV10": -1.21, "HSE06-D3(BJ)": -1.09, "rev-vdW-DF2": -0.87, "RPBE": 0.19, "ωB97M-V": -1.11, "r²SCAN+rVV10 on a finer k-mesh": -1.21}, "agreement": "The slab's 4 methods with dispersion agree on the sign, and span 0.34 eV, or 28% of r²SCAN+rVV10's value. RPBE, without dispersion, has the opposite sign to r²SCAN+rVV10."}, {"quantity": "rise from that state", "definition": "The energy of the leaving gas and the surface that this state leaves (which is lower than the surface after the step), less that state's. It is the leaving molecule's desorption (with any later settling of the surface), after the exchange, from the most strongly bound state that a separate search found. It matters only if the molecule reaches that state. The other values count from the path's own states.", "eV": {"r²SCAN+rVV10": 1.0, "HSE06-D3(BJ)": 0.89, "rev-vdW-DF2": 0.72, "RPBE": -0.21, "ωB97M-V": 0.93, "r²SCAN+rVV10 on a finer k-mesh": 1.0}, "agreement": "The slab's 4 methods with dispersion span 0.28 eV, or 28% of r²SCAN+rVV10's value. RPBE, without dispersion, has the opposite sign to r²SCAN+rVV10."}], "rate_constants": {"about": "log₁₀ of rates in s⁻¹ over one saddle at one site, by harmonic transition-state theory. Each takes its method's energies, and r²SCAN+rVV10's quantum vibrations of the atoms that the zero-point terms cover, with those under 50 cm⁻¹ raised to that. The spread is that of the methods with dispersion. It isn't the whole error, since tunnelling, other paths, anharmonic motion and the other atoms' entropy are left out. None is given where a barrier is too low for the theory, or from a molecule that the method binds by under 3kT. They haven't been checked against measurements, and aren't rates of growth or etching.", "tables": [{"of": "From the gas over saddle 1. It's for a free site and an ideal gas at 1 Torr, and holds while adsorbed molecules mostly desorb again. None is given where they would mostly fill the site. The products lie above this saddle, so the whole step can be far slower.", "rates": [{"celsius": 150, "log10_per_second": {"r²SCAN+rVV10": 3.7, "HSE06-D3(BJ)": 2.7, "rev-vdW-DF2": 1.1, "RPBE": -11.0, "ωB97M-V": 2.6}, "spread_in_decades": 2.6}, {"celsius": 250, "log10_per_second": {"r²SCAN+rVV10": 3.1, "HSE06-D3(BJ)": 2.3, "rev-vdW-DF2": 1.0, "RPBE": -8.8, "ωB97M-V": 2.2}, "spread_in_decades": 2.1}, {"celsius": 350, "log10_per_second": {"r²SCAN+rVV10": 2.8, "HSE06-D3(BJ)": 2.1, "rev-vdW-DF2": 1.0, "RPBE": -7.2, "ωB97M-V": 2.0}, "spread_in_decades": 1.8}]}, {"of": "From the adsorbed complex over saddle 1. The molecule can desorb instead, so this doesn't rank gases by how readily they react. The products lie above this saddle, so the whole step can be far slower.", "rates": [{"celsius": 150, "log10_per_second": {"r²SCAN+rVV10": 5.5, "HSE06-D3(BJ)": 5.6, "rev-vdW-DF2": 5.7, "RPBE": null, "ωB97M-V": 5.4}, "spread_in_decades": 0.3}, {"celsius": 250, "log10_per_second": {"r²SCAN+rVV10": 6.7, "HSE06-D3(BJ)": 6.8, "rev-vdW-DF2": 6.9, "RPBE": null, "ωB97M-V": 6.7}, "spread_in_decades": 0.2}, {"celsius": 350, "log10_per_second": {"r²SCAN+rVV10": 7.6, "HSE06-D3(BJ)": 7.6, "rev-vdW-DF2": 7.7, "RPBE": null, "ωB97M-V": 7.5}, "spread_in_decades": 0.2}]}, {"of": "Backwards from the path's end over saddle 1. The molecule can desorb instead, so this doesn't rank gases by how readily they react.", "rates": [{"celsius": 150, "log10_per_second": {"r²SCAN+rVV10": 8.2, "HSE06-D3(BJ)": 8.5, "rev-vdW-DF2": 9.2, "RPBE": null, "ωB97M-V": 7.8}, "spread_in_decades": 1.4}, {"celsius": 250, "log10_per_second": {"r²SCAN+rVV10": 8.8, "HSE06-D3(BJ)": 9.1, "rev-vdW-DF2": 9.7, "RPBE": null, "ωB97M-V": 8.5}, "spread_in_decades": 1.2}, {"celsius": 350, "log10_per_second": {"r²SCAN+rVV10": 9.3, "HSE06-D3(BJ)": 9.5, "rev-vdW-DF2": 10.0, "RPBE": null, "ωB97M-V": 9.0}, "spread_in_decades": 1.0}]}]}, "states": {"about": "All of these are r²SCAN+rVV10's, unless a key names another method. An atom's number is its place in the cell, and a bonded neighbour is any atom within about 1.3 times the sum of the covalent radii, which at a saddle can be a mere contact. Energies count from the surface before the step, with any arriving gas far away. An imaginary wavenumber is from DFT's curvature along a direction that the optimiser's model gave, so its size is a lower limit. A slab's gap and edges are those of the whole thin slab at its k-points, surface states and underside included, so they aren't the material's own. Where a molecule has no bound empty level, its LUMO is a state of its box. The dipole is the whole cell's, and is positive where its positive end is on top.", "in_order": [{"state": "the surface before the step", "is": "a minimum", "bonded_neighbours_Å": {"Zn43": "F87 1.96, F100 2.00, F97 2.00, F120 2.00, F123 2.00", "F134": "Zn36 1.93, Zn38 1.93"}, "bader_charges_e": {"Zn43": 1.52, "F134": -0.75}, "gap_eV": {"r²SCAN+rVV10": 3.8, "HSE06-D3(BJ)": 5.56}, "band_edges_from_the_vacuum_eV": {"r²SCAN+rVV10": {"highest_filled": -8.33, "lowest_empty": -4.53}, "HSE06-D3(BJ)": {"highest_filled": -9.63, "lowest_empty": -4.06}}, "dipole_e_Å": -0.01}, {"state": "the arriving gas", "is": "a molecule of GeCl₄", "lengths_Å": {"Ge145–Cl149": 2.11}, "bonded_neighbours_Å": {"Ge145": "Cl149 2.11, Cl147 2.11, Cl148 2.11, Cl146 2.11", "Cl149": "Ge145 2.11"}, "bader_charges_e": {"Ge145": 1.98, "Cl149": -0.49}, "homo_lumo_gap_eV": {"r²SCAN+rVV10": 5.29, "HSE06-D3(BJ)": 6.33}}, {"state": "the adsorbed complex", "is": "a minimum off the path, the lowest that was found with the gas whole, which may lie at another site", "energy_eV": -0.88, "lengths_Å": {"Ge145–Cl149": 2.15, "Cl147–Zn42": 2.62, "Cl149–Zn43": 2.62}, "bonded_neighbours_Å": {"Zn42": "F83 1.99, F97 2.01, F120 2.01, F94 2.02, F117 2.02, Cl147 2.62", "Zn43": "F87 1.99, F97 2.01, F120 2.01, F100 2.02, F123 2.02, Cl149 2.62", "Ge145": "Cl148 2.08, Cl146 2.10, Cl149 2.15, Cl147 2.15", "Cl147": "Ge145 2.15, Zn42 2.62", "Cl149": "Ge145 2.15, Zn43 2.62"}, "bader_charges_e": {"Zn42": 1.5, "Zn43": 1.5, "Ge145": 1.97, "Cl147": -0.47, "Cl149": -0.47, "sum over the atoms from the gas": 0.13}, "gap_eV": {"r²SCAN+rVV10": 3.73, "HSE06-D3(BJ)": 5.45}, "dipole_e_Å": 0.53, "other_bonds_since_the_reactants": "Zn42–Cl147 formed"}, {"state": "the path's start", "is": "a minimum", "energy_eV": -0.72, "lengths_Å": {"Cl149–Zn43": 2.57, "Ge145–F134": 3.52, "Ge145–Cl149": 2.17}}, {"state": "saddle 1", "is": "a saddle", "energy_eV": -0.33, "lengths_Å": {"Cl149–Zn43": 2.43, "Ge145–F134": 2.13, "Ge145–Cl149": 2.28}, "angles_deg": {"Ge145–Cl149–Zn43": 121, "Cl149–Ge145–F134": 80}, "imaginary_wavenumber_per_cm": 35, "bonded_neighbours_Å": {"Zn43": "F120 2.04, F87 2.04, F97 2.04, F100 2.05, F123 2.05, Cl149 2.43", "F134": "Zn36 2.08, Zn38 2.10, Ge145 2.13", "Ge145": "Cl148 2.11, Cl146 2.15, Cl147 2.16, Cl149 2.28, F134 2.13", "Cl149": "Ge145 2.28, Zn43 2.43"}, "bader_charges_e": {"Zn43": 1.49, "F134": -0.78, "Ge145": 2.03, "Cl149": -0.51}, "gap_eV": {"r²SCAN+rVV10": 3.48, "HSE06-D3(BJ)": 4.61}, "dipole_e_Å": -0.2}, {"state": "intermediate 1", "is": "a minimum", "energy_eV": -0.57, "lengths_Å": {"Cl149–Zn43": 2.52, "Ge145–F134": 1.81, "Ge145–Cl149": 2.39}, "other_bonds_since_the_reactants": "Zn48–Cl146 formed"}, {"state": "saddle 2", "is": "a saddle", "energy_eV": -0.54, "lengths_Å": {"Cl149–Zn43": 2.29, "Ge145–F134": 1.79, "Ge145–Cl149": 2.8}, "angles_deg": {"Ge145–Cl149–Zn43": 116, "Cl149–Ge145–F134": 74}, "imaginary_wavenumber_per_cm": 64, "bonded_neighbours_Å": {"Zn43": "F100 2.06, F97 2.06, F120 2.09, F123 2.09, F87 2.17, Cl149 2.29", "F134": "Ge145 1.79, Zn38 2.23, Zn36 2.23", "Ge145": "F134 1.79, Cl148 2.09, Cl147 2.09, Cl146 2.24", "Cl149": "Zn43 2.29"}, "bader_charges_e": {"Zn43": 1.45, "F134": -0.75, "Ge145": 2.11, "Cl149": -0.62}, "gap_eV": {"r²SCAN+rVV10": 3.44, "HSE06-D3(BJ)": 4.5}, "dipole_e_Å": 0.13}, {"state": "the path's end", "is": "a minimum", "energy_eV": -0.63, "lengths_Å": {"Cl149–Zn43": 2.19, "Ge145–F134": 1.76, "Ge145–Cl149": 3.74}, "bonded_neighbours_Å": {"Zn43": "F97 2.08, F100 2.08, F120 2.14, F87 2.14, F123 2.14, Cl149 2.19", "F134": "Ge145 1.76", "Ge145": "F134 1.76, Cl147 2.07, Cl148 2.07, Cl146 2.15", "Cl149": "Zn43 2.19"}, "bader_charges_e": {"Zn43": 1.42, "F134": -0.74, "Ge145": 2.14, "Cl149": -0.66}, "gap_eV": {"r²SCAN+rVV10": 2.78, "HSE06-D3(BJ)": 3.83}, "dipole_e_Å": 0.27, "other_bonds_since_the_reactants": "Zn36–F134 and Zn38–F134 parted"}, {"state": "the surface after the step", "is": "a minimum", "lengths_Å": {"Cl149–Zn43": 2.59}, "bonded_neighbours_Å": {"Zn43": "F87 2.03, F123 2.05, F120 2.05, F97 2.07, F100 2.07, Cl149 2.59", "Cl149": "Zn38 2.42, Zn36 2.42, Zn43 2.59"}, "bader_charges_e": {"Zn43": 1.49, "Cl149": -0.61}, "gap_eV": {"r²SCAN+rVV10": 3.81, "HSE06-D3(BJ)": 5.39}, "band_edges_from_the_vacuum_eV": {"r²SCAN+rVV10": {"highest_filled": -8.28, "lowest_empty": -4.48}, "HSE06-D3(BJ)": {"highest_filled": -9.39, "lowest_empty": -4.0}}, "dipole_e_Å": 0.04, "other_bonds_since_the_reactants": "Zn36–Cl149 and Zn38–Cl149 formed"}, {"state": "the leaving gas", "is": "a molecule of GeCl₃F", "lengths_Å": {"Ge145–F134": 1.71}, "bonded_neighbours_Å": {"F134": "Ge145 1.71", "Ge145": "F134 1.71, Cl147 2.10, Cl148 2.10, Cl146 2.10"}, "bader_charges_e": {"F134": -0.69, "Ge145": 2.17}, "homo_lumo_gap_eV": {"r²SCAN+rVV10": 5.62, "HSE06-D3(BJ)": 6.67}}]}, "structures": {"about": "Positions in Å of the reacting groups and the atoms that hold them, with the vacuum along +z. The minima and saddles are r²SCAN+rVV10's. The slab is periodic in its plane, so two bonded atoms may be printed a cell apart.", "the path's start": "Zn36 6.69 4.67 13.97; Zn38 6.69 7.81 13.97; Zn43 10.00 6.24 13.92; F87 9.83 6.24 11.92; F97 11.24 4.65 13.78; F100 11.24 7.83 13.78; F120 8.77 4.64 14.11; F123 8.77 7.84 14.11; F134 6.65 6.24 15.12; Ge145 8.93 6.24 17.81; Cl146 7.82 8.00 17.52; Cl147 9.82 6.23 19.72; Cl148 7.83 4.47 17.50; Cl149 10.60 6.25 16.42", "saddle 1": "Zn36 6.65 4.62 13.93; Zn38 6.64 7.84 13.87; Zn43 9.86 6.26 13.97; F87 9.89 6.22 11.93; F97 11.16 4.68 13.97; F100 11.16 7.83 13.92; F120 8.68 4.60 13.96; F123 8.65 7.88 13.67; F134 6.92 6.24 15.20; Ge145 7.42 6.50 17.26; Cl146 5.51 7.46 17.25; Cl147 8.15 7.34 19.11; Cl148 7.27 4.42 17.59; Cl149 9.48 6.79 16.31", "saddle 2": "Zn36 6.66 4.53 13.66; Zn38 6.66 7.95 13.65; Zn43 9.86 6.24 14.16; F87 9.89 6.24 11.99; F97 11.16 4.66 13.98; F100 11.16 7.83 13.98; F120 8.64 4.59 13.79; F123 8.64 7.89 13.78; F134 6.68 6.24 15.09; Ge145 6.50 6.24 16.87; Cl146 4.28 6.25 16.58; Cl147 6.82 8.04 17.90; Cl148 6.82 4.45 17.90; Cl149 9.25 6.24 16.36", "the path's end": "Zn36 6.67 4.54 13.72; Zn38 6.67 7.95 13.72; Zn43 9.95 6.24 14.13; F87 9.88 6.24 11.99; F97 11.21 4.62 13.83; F100 11.21 7.86 13.82; F120 8.63 4.58 13.82; F123 8.63 7.90 13.80; F134 6.52 6.24 15.31; Ge145 5.93 6.25 16.97; Cl146 3.80 6.24 16.61; Cl147 6.50 8.00 17.91; Cl148 6.52 4.49 17.91; Cl149 9.61 6.27 16.29", "the deeper bound state": "Zn36 6.68 4.65 14.02; Zn38 6.68 7.84 14.00; Zn43 9.99 6.23 13.85; Zn44 9.97 9.37 13.84; F87 9.87 6.23 11.87; F97 11.23 4.64 13.84; F100 11.23 7.82 13.83; F120 8.75 4.64 14.04; F123 8.73 7.80 13.93; F134 10.18 6.33 15.99; Ge145 10.37 7.48 17.28; Cl146 9.00 6.90 18.75; Cl147 9.84 9.38 16.48; Cl148 12.35 7.44 17.92; Cl149 6.58 6.26 15.69"}, "notes_on_the_results": {"doubts": ["This path leaves the surface 0.15 eV above its lowest form, so its reaction energy, and any rise to its products, overstate what the exchange has to cost."]}, "run_times": ["search for a molecule's low forms with the learned potential OrbMol-v2, 2 runs (5 atoms): 9 to 12 s each on 8 vCPUs (AMD EPYC).", "search for the step's paths with the learned potential PET-MAD and D3(BJ) (149 atoms): 5,613 s on 16 vCPUs (AMD EPYC).", "r²SCAN+rVV10 relaxation, with the learned potential PET-MAD choosing the steps, 13 runs (144 to 149 atoms): 40 to 254 s each on 16 vCPUs (AMD EPYC, Intel Xeon).", "r²SCAN+rVV10 single point, with a search for lower electronic states, 23 runs (144 to 149 atoms): 68 to 391 s each on 16 vCPUs (AMD EPYC, Intel Xeon, Intel Xeon 6975P-C, Intel Xeon Platinum 8375C).", "r²SCAN+rVV10 relaxation of a molecule in the DFT code, with the learned potential PET-MAD choosing the steps, 3 runs (5 atoms): 16 to 49 s each on 8 vCPUs (AMD EPYC, Intel Xeon).", "r²SCAN+rVV10 single point of a molecule in the DFT code, with a search for lower electronic states, 9 runs (5 atoms): 28 to 75 s each on 8 vCPUs (AMD EPYC, Intel Xeon).", "r²SCAN+rVV10 search for saddles and their ends in the DFT code, with the learned potential PET-MAD choosing the steps (149 atoms): 1,609 s on 16 vCPUs (AMD EPYC).", "rev-vdW-DF2 single point of a molecule in the DFT code, with a search for lower electronic states, 4 runs (5 atoms): 21 to 52 s each on 8 vCPUs (AMD EPYC, Intel Xeon).", "RPBE single point of a molecule in the DFT code, with a search for lower electronic states, 4 runs (5 atoms): 11 to 24 s each on 8 vCPUs (AMD EPYC, Intel Xeon).", "HSE06-D3(BJ) single point of a molecule in the DFT code, with a search for lower electronic states, 2 runs (5 atoms): 38 to 65 s each on 8 vCPUs (AMD EPYC, Intel Xeon).", "ωB97M-V single point of a molecule in the DFT code, with a search for lower electronic states, 2 runs (5 atoms): 128 to 180 s each on 8 vCPUs (AMD EPYC, Intel Xeon).", "rev-vdW-DF2 single point, with a search for lower electronic states, 5 runs (144 to 149 atoms): 45 to 148 s each on 16 vCPUs (AMD EPYC, Intel Xeon).", "RPBE single point, with a search for lower electronic states, 5 runs (144 to 149 atoms): 37 to 131 s each on 16 vCPUs (AMD EPYC, Intel Xeon, Intel Xeon Platinum 8375C).", "HSE06-D3(BJ) single point, with a search for lower electronic states, 3 runs (144 to 149 atoms): 16 to 18 s each on one H100.", "ωB97M-V single point, with a search for lower electronic states, 2 runs (144 atoms): 36 to 44 s each on one H200.", "rev-vdW-DF2 single points on 5 structures in the DFT code, with a search for lower electronic states (149 atoms): 616 s on 16 vCPUs (Intel Xeon).", "RPBE single points on 5 structures in the DFT code, with a search for lower electronic states (149 atoms): 634 s on 16 vCPUs (Intel Xeon).", "HSE06-D3(BJ) single points on 5 structures in the DFT code, with a search for lower electronic states (149 atoms): 83 s on one H100.", "ωB97M-V single points on 5 structures in the DFT code, with a search for lower electronic states (149 atoms): 207 s on one H100.", "r²SCAN+rVV10 single points on 5 structures in the DFT code, with a search for lower electronic states (149 atoms): 3,907 s on 16 vCPUs (Intel Xeon).", "r²SCAN+rVV10 force constants by finite differences in the DFT code, 6 runs (144 to 149 atoms): 554 to 3,966 s each on 16 vCPUs (AMD EPYC, Intel Xeon).", "r²SCAN+rVV10 force constants by finite differences in the DFT code, 2 runs (5 atoms): 102 to 405 s each on 8 vCPUs (AMD EPYC, Intel Xeon).", "search for bound states with the learned potential PET-MAD and D3(BJ) (149 atoms): 406 s on 16 vCPUs (AMD EPYC).", "ωB97M-V single point, with a search for lower electronic states, 3 runs (144 to 149 atoms): 37 to 46 s each on one H100.", "HSE06-D3(BJ) single point, with a search for lower electronic states, 2 runs (144 atoms): 18 s each on one H200.", "search for low forms with the learned potential PET-MAD and D3(BJ) (144 atoms): 1,253 s on 16 vCPUs (Intel Xeon).", "r²SCAN+rVV10 relaxation of a molecule in the DFT code, with the learned potential OrbMol-v2 choosing the steps, 2 runs (5 atoms): 15 to 29 s each on 16 vCPUs (AMD EPYC).", "HSE06-D3(BJ) single point of a molecule in the DFT code, with a search for lower electronic states, 2 runs (5 atoms): 8 to 9 s each on one H200.", "ωB97M-V single point of a molecule in the DFT code, with a search for lower electronic states, 2 runs (5 atoms): 12 to 21 s each on one H200."]}